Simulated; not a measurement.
{"material": "amorphous Si₅₄B₂₈Ca₁₈ oxide", "family": "silicate glasses and oxynitrides", "design": {"base": "Si", "second": "B", "second_percent": 28, "third": "Ca", "third_percent": 18, "fourth": null, "fourth_percent": 0, "nitrogen": 0}, "nominal_atomic_percent": {"B": 10.45, "Ca": 6.72, "O": 62.69, "Si": 20.15}, "method": "One cell of this glass, which learned potentials quenched from the melt and DFT then relaxed. One cell's values scatter about the glass's. Springs kept the hot anions from pairing. So fast a quench leaves more disorder than a real glass has, and the composition may really crystallise or unmix. VASP then calculated the cells in r²SCAN+rVV10 at one k-point, without spin. A cell counts as relaxed if no force is over 0.15 eV/Å. A learned potential proposes how the ions follow a strain or a field, and directions in which it slides are pinned. That can leave one cell's modulus a fifth too high. The moduli are Voigt's averages, an upper bound. Neighbours are counted within 1.32 times the cation's usual distance to its three nearest anions, and their means are over the cations. The mean bond length averages each kind of bond's median. The formation energy is from the elements' crystals and molecules, whose runs had their own cutoff and k-meshes, with no correction. The electrons' responses are plain r²SCAN's. The spectrum is of independent electrons on a finer mesh, with the empty bands raised by HSE06's shift. Tauc's line is fitted where α is 30,000 to 200,000 per cm, and no gap is given where it ends well below the cells' lowest transitions. The index is at 633 nm, from ε∞ in a finite field, with that spectrum's dispersion.", "check_against_measurements": {"summary": "Against measurements on dense films and bulk glasses of oxides and oxynitrides, this method's mean error, and its root-mean-square error in a change, were: density 1% low and 5% (45 cases); Young's modulus 18% low and 21% (29 cases); index 1% high and 3% (34 cases); dielectric constant κ 3% low and 37% (76 cases); Tauc gap 13% low and 23% (31 cases, and 1 with no value). Over amorphous materials of all sorts, they were 1% high and 2% for 50 bond lengths, and 1% high and 13% for 53 coordination numbers. No formation energy or thermal conductivity was compared.", "properties": {"density": {"bar": "met", "least_change_taken_as_resolved": "12%"}, "Young's modulus": {"bar": "missed, with an error in a change of 21% (23% among films), against a bar of 11% and 64% for predicting no change", "least_change_taken_as_resolved": "26%"}, "refractive index": {"bar": "missed, with an error in a change of 4.1% among films, against a bar of 3.5% and 19% for predicting no change", "least_change_taken_as_resolved": "7%"}, "dielectric constant κ": {"bar": "missed, with an error in a change of 37% (45% among films), against a bar of 15% and 90% for predicting no change", "least_change_taken_as_resolved": "57%"}, "Tauc gap": {"bar": "missed, with an error in a change of 23%, against a bar of 9% and 39% for predicting no change", "least_change_taken_as_resolved": "26%"}, "mean bond length": {"bar": "missed, with an error in a change of 2.7% among films, against a bar of 2% and 22% for predicting no change", "least_change_taken_as_resolved": "4%"}, "mean coordination number": {"bar": "missed, with an error in a change of 13% (15% among films), against a bar of 10% and 69% for predicting no change", "least_change_taken_as_resolved": "17%"}}}, "atoms_in_the_cell": {"B": 10, "Ca": 6, "O": 61, "Si": 20}, "density_g_per_cm3": 2.418, "youngs_modulus_gpa": 60.58, "mean_coordination": 4.139, "mean_bond_length_angstrom": 1.756, "formation_energy_ev_per_atom": -2.922, "static_dielectric_constant": 5.736, "refractive_index": 1.536, "tauc_gap_ev": 7.137, "bulk_modulus_gpa": 43.187, "shear_modulus_gpa": 23.922, "electronic_dielectric_constant": 2.33, "hse06_gap_between_levels_at_gamma_ev": 6.37, "failures": [], "structure_from_the_learned_potential": {"cubic_cell_side_angstrom": 10.921, "positions_angstrom": {"B": [[3.478, 8.694, 4.013], [2.437, 7.336, 9.974], [1.534, 5.088, 9.203], [10.346, 10.854, 3.4], [4.618, 8.734, 10.096], [5.327, 7.936, 8.009], [2.991, 1.677, 6.486], [2.74, 3.006, 8.65], [0.367, 7.189, 8.77], [4.983, 10.892, 6.791]], "Ca": [[5.77, 6.448, 5.131], [10.772, 9.677, 6.319], [9.003, 7.318, 4.894], [1.753, 10.558, 8.899], [4.291, 5.233, 8.403], [5.624, 3.078, 5.873]], "O": [[2.183, 4.178, 8.194], [9.648, 8.641, 10.648], [10.207, 6.006, 0.356], [6.293, 5.162, 10.044], [4.422, 1.141, 6.364], [0.438, 10.292, 2.704], [1.326, 4.99, 5.199], [4.08, 7.425, 7.586], [3.393, 8.222, 10.425], [3.037, 4.275, 3.503], [9.611, 4.437, 4.187], [4.785, 4.221, 0.948], [7.945, 1.579, 1.378], [6.347, 10.747, 6.891], [5.531, 7.996, 9.342], [3.333, 8.032, 5.215], [7.532, 2.799, 10.04], [0.085, 8.337, 4.413], [0.091, 2.799, 5.792], [3.066, 2.905, 5.741], [8.159, 2.179, 3.923], [2.614, 0.318, 10.705], [1.94, 0.845, 5.874], [0.636, 5.92, 8.497], [2.652, 6.003, 9.811], [0.35, 7.868, 1.768], [10.49, 10.353, 8.615], [8.643, 7.504, 1.794], [8.512, 9.258, 6.048], [8.028, 9.406, 8.627], [7.631, 6.122, 6.317], [10.632, 0.513, 4.639], [6.242, 8.205, 7.058], [3.535, 3.205, 9.76], [4.111, 9.887, 7.141], [2.736, 2.738, 1.366], [10.176, 7.819, 8.254], [5.93, 3.714, 7.971], [2.483, 8.694, 3.103], [1.762, 8.891, 7.206], [10.051, 5.271, 6.52], [6.156, 6.482, 1.446], [0.809, 4.403, 1.945], [8.374, 4.691, 8.502], [1.312, 2.294, 3.529], [8.141, 3.52, 6.141], [9.061, 10.803, 2.974], [4.738, 9.223, 3.873], [7.428, 4.191, 1.317], [6.402, 9.029, 1.785], [4.899, 1.61, 0.319], [4.954, 10.01, 10.351], [2.711, 1.835, 7.941], [1.225, 7.905, 9.641], [4.245, 10.617, 1.854], [0.957, 4.281, 10.223], [9.765, 3.358, 0.56], [4.075, 5.157, 5.853], [6.711, 4.379, 4.216], [6.456, 0.292, 3.231], [7.087, 7.46, 3.773]], "Si": [[1.968, 3.454, 2.575], [9.964, 7.531, 0.868], [3.214, 8.575, 6.732], [7.878, 0.989, 2.878], [10.774, 4.356, 5.41], [6.165, 5.036, 0.76], [7.369, 9.443, 7.135], [9.575, 9.138, 9.094], [0.836, 8.736, 3.054], [10.894, 4.535, 0.535], [3.985, 2.934, 0.376], [7.027, 4.013, 9.093], [5.485, 10.034, 2.662], [0.859, 1.648, 4.942], [8.205, 2.957, 0.589], [2.859, 4.403, 5.134], [8.499, 4.95, 6.923], [8.128, 3.704, 4.48], [7.081, 7.608, 2.199], [4.076, 0.179, 0.316]]}}, "structure_relaxed_by_dft": {"cubic_cell_side_angstrom": 10.901, "positions_angstrom": {"B": [[3.475, 8.684, 4.016], [2.44, 7.316, 9.975], [1.531, 5.074, 9.182], [10.323, 10.82, 3.386], [4.626, 8.715, 10.101], [5.328, 7.92, 8.01], [2.988, 1.659, 6.466], [2.735, 2.987, 8.63], [0.37, 7.186, 8.757], [4.977, 10.866, 6.772]], "Ca": [[5.765, 6.439, 5.142], [10.748, 9.664, 6.32], [8.983, 7.313, 4.839], [1.732, 10.544, 8.912], [4.273, 5.209, 8.361], [5.614, 3.062, 5.834]], "O": [[2.175, 4.157, 8.168], [9.61, 8.619, 10.637], [10.169, 5.985, 0.352], [6.259, 5.13, 10.013], [4.411, 1.129, 6.331], [0.441, 10.275, 2.679], [1.336, 4.995, 5.197], [4.073, 7.41, 7.594], [3.401, 8.196, 10.431], [3.032, 4.253, 3.495], [9.608, 4.445, 4.177], [4.762, 4.229, 0.964], [7.923, 1.561, 1.368], [6.343, 10.73, 6.863], [5.542, 7.985, 9.34], [3.327, 8.023, 5.22], [7.513, 2.772, 10.001], [0.077, 8.349, 4.397], [0.094, 2.795, 5.785], [3.056, 2.896, 5.729], [8.171, 2.185, 3.903], [2.624, 0.351, 10.682], [1.931, 0.83, 5.855], [0.637, 5.915, 8.478], [2.656, 5.984, 9.791], [0.361, 7.842, 1.755], [10.453, 10.352, 8.609], [8.638, 7.492, 1.825], [8.503, 9.231, 6.027], [7.996, 9.391, 8.612], [7.633, 6.129, 6.303], [10.606, 0.5, 4.627], [6.227, 8.19, 7.042], [3.539, 3.201, 9.735], [4.108, 9.864, 7.147], [2.72, 2.728, 1.355], [10.153, 7.816, 8.25], [5.92, 3.701, 7.924], [2.483, 8.675, 3.101], [1.75, 8.868, 7.219], [10.048, 5.262, 6.521], [6.153, 6.487, 1.415], [0.799, 4.404, 1.943], [8.355, 4.689, 8.493], [1.294, 2.283, 3.512], [8.138, 3.525, 6.124], [9.034, 10.766, 2.971], [4.731, 9.225, 3.884], [7.412, 4.176, 1.297], [6.392, 9.031, 1.784], [4.91, 1.623, 0.33], [4.955, 9.996, 10.35], [2.71, 1.812, 7.924], [1.224, 7.893, 9.648], [4.232, 10.614, 1.862], [0.956, 4.268, 10.203], [9.745, 3.335, 0.549], [4.082, 5.139, 5.851], [6.702, 4.377, 4.197], [6.437, 0.312, 3.249], [7.045, 7.453, 3.767]], "Si": [[1.955, 3.445, 2.564], [9.944, 7.508, 0.871], [3.204, 8.555, 6.74], [7.866, 0.985, 2.873], [10.766, 4.357, 5.403], [6.147, 5.028, 0.753], [7.358, 9.426, 7.112], [9.54, 9.132, 9.088], [0.842, 8.722, 3.034], [10.865, 4.518, 0.532], [3.975, 2.936, 0.376], [7.006, 3.99, 9.061], [5.474, 10.032, 2.671], [0.847, 1.639, 4.928], [8.186, 2.933, 0.571], [2.862, 4.393, 5.125], [8.493, 4.953, 6.916], [8.125, 3.708, 4.462], [7.064, 7.604, 2.193], [4.082, 0.196, 0.321]]}}, "run_times": ["melt and quench on the learned potential PET-MAD-S 1.6 (with VASP's single points, to correct its pressure), 6 runs (97 to 104 atoms): 5,890 to 6,641 s each on 4 vCPUs (AMD EPYC).", "r²SCAN+rVV10 relaxation in VASP, 6 runs (97 to 104 atoms): 266 to 995 s each on 16 vCPUs (AMD EPYC, Intel Xeon).", "r²SCAN response to a field in VASP, 4 runs (97 to 104 atoms): 1,309 to 2,704 s each on 16 vCPUs (AMD EPYC, Intel Xeon).", "r²SCAN+rVV10 force constants in VASP, 4 runs (97 to 104 atoms): 604 to 1,273 s each on 16 vCPUs (AMD EPYC).", "r²SCAN+rVV10 elastic constants in VASP, 6 runs (97 to 104 atoms): 771 to 1,602 s each on 16 vCPUs (AMD EPYC, Intel Xeon).", "HSE06 levels in VASP, 4 runs (97 to 104 atoms): 116 to 199 s each on 16 vCPUs (AMD EPYC).", "r²SCAN optical spectrum in VASP, 4 runs (97 to 104 atoms): 458 to 947 s each on 16 vCPUs (AMD EPYC, Intel Xeon).", "r²SCAN response to a field in VASP (again, by damped steps, as the Born charges had missed their sum rule) (104 atoms): 3,139 s on 16 vCPUs (AMD EPYC)."]}